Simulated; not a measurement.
{"material": "amorphous Si₈₅Ti₁₅ oxide", "nominal_atomic_percent": {"O": 66.67, "Si": 28.33, "Ti": 5.0}, "how_its_cells_were_made": "The learned potential PET-MAD-S 1.6 cooled 6 melts of about 99 atoms (starting temperature 4100 to 4500 K) at 90 to 98 K/ps, with its pressure corrected to DFT's, to 45% of their starting temperature, and then to 300 K in a few ps. VASP, in r²SCAN+rVV10 without spin, then relaxed each glass's atoms and volume at 0 K. Springs kept the hot anions from pairing. So fast a quench leaves more disorder than a real glass has, and the composition may really crystallise or unmix.", "cell": "Number 3 of 6. One cell's values scatter about the glass's.", "atoms_in_the_cell": {"O": 66, "Si": 28, "Ti": 5}, "structure": {"method": "A learned potential's quench, last relaxed in r²SCAN+rVV10 by our DFT code.", "cubic_cell_side_angstrom": 11.284, "positions_angstrom": {"O": [[8.99, 2.84, 4.68], [2.1, 5.38, 5.21], [8.63, 6.33, 7.22], [2.69, 4.44, 2.82], [4.98, 1.24, 10.75], [10.39, 0.11, 8.39], [8.48, 8.11, 0.37], [8.55, 8.26, 3.14], [5.21, 5.75, 10.12], [1.41, 9.82, 7.15], [10.54, 9.08, 9.07], [10.45, 1.25, 0.58], [2.64, 5.39, 7.7], [6.94, 7.56, 8.85], [6.31, 9.91, 1.33], [9.1, 10.61, 1.69], [7.34, 0.88, 6.28], [10.13, 7.46, 5.53], [8.12, 9.75, 8.05], [1.63, 1.04, 7.64], [7.3, 3.22, 2.76], [3.71, 8.75, 5.34], [3.61, 3.44, 0.47], [3.2, 6.05, 0.38], [6.19, 3.08, 7.01], [1.75, 10.05, 10.1], [5.29, 7.64, 0.66], [7.31, 4.92, 9.06], [1.57, 2.35, 1.33], [4.62, 8.84, 2.93], [0.77, 3.67, 8.28], [7.01, 0.74, 3.61], [3.55, 9.61, 0.69], [7.15, 1.41, 8.84], [11.19, 2.37, 6.17], [1.14, 4.87, 0.86], [9.01, 5.16, 3.26], [2.51, 3.11, 6.4], [4.56, 4.75, 5.91], [3.75, 10.98, 6.7], [5.73, 10.42, 5.09], [6.13, 3.5, 11.13], [3.53, 7.96, 9.99], [6.16, 10.06, 9.72], [9.21, 6.53, 9.74], [8.83, 2.81, 7.3], [0.47, 0.57, 2.79], [7.05, 4.61, 4.99], [0.47, 5.86, 3.28], [8.86, 10.77, 10.38], [8.36, 10.16, 5.06], [10.15, 4.74, 5.88], [1.18, 5.86, 9.82], [10.69, 3.14, 2.39], [5.2, 1.97, 1.94], [2.76, 7.12, 3.4], [0.07, 6.21, 7.56], [10.1, 6.02, 0.86], [1.62, 0.22, 5.11], [5.41, 2.63, 4.5], [2.17, 9.72, 3.33], [1.42, 7.83, 0.27], [5.56, 9.12, 7.32], [11.01, 9.79, 4.16], [7.66, 1.17, 0.39], [7.52, 5.65, 0.27]], "Si": [[0.12, 1.8, 1.8], [6.22, 2.09, 3.18], [1.18, 2.55, 7.16], [4.96, 2.54, 0.44], [3.27, 8.6, 3.77], [2.52, 8.91, 10.9], [4.36, 6.86, 10.88], [2.03, 5.7, 3.65], [5.8, 3.76, 5.6], [6.54, 4.91, 10.49], [8.85, 6.58, 0.03], [1.63, 6.22, 0.02], [6.66, 9.12, 8.5], [9.08, 0.39, 0.47], [9.38, 10.25, 8.94], [10.1, 6.21, 6.54], [0.99, 10.73, 3.82], [8.01, 6.34, 8.67], [2.32, 3.78, 1.37], [8.12, 4.0, 3.91], [2.15, 11.16, 6.58], [9.79, 3.18, 6.05], [7.13, 11.21, 5.01], [7.39, 2.05, 7.38], [4.7, 9.78, 6.13], [3.01, 4.65, 6.31], [1.14, 5.29, 8.34], [4.93, 9.06, 1.37]], "Ti": [[10.53, 4.98, 2.29], [9.52, 8.87, 4.54], [0.58, 10.26, 8.69], [6.57, 0.5, 10.3], [8.0, 9.19, 1.7]]}}, "density": {"method": "The volume that VASP's r²SCAN+rVV10 gave after the learned potential's quench.", "known_error": "It was 4% from the measured density (root mean square) in 45 oxide glasses and dense films.", "g_per_cm3": 2.41}, "thermal_conductivity": {"method": "Calculated by the harmonic theory of Allen and Feldman, in r²SCAN+rVV10 without spin, by our plane-wave PAW DFT code. That relaxed the cell's atoms again at its volume, to 0.003 eV/Å, and found its force constants by perturbation theory, at 500 eV and Γ. They were interpolated to 4×4×4 wavevectors, with the long-ranged forces of the Born charges. A mode's diffusivity sums its couplings to the others by the heat flux, and we gave that sum's delta function a Gaussian's standard deviation of 1.5 meV, which is four spacings of the lower half of the modes. The modes have Bose–Einstein statistics, and the structure is frozen at every temperature. Anharmonicity, the long free paths of sound waves, any electrons' heat and a film's interfaces are left out.", "known_error": "It usually reads low, and it failed its check on films. For about 55 bulk oxide glasses at room temperature, it gave a median 0.8 of the measured value, and 0.65 to 1.1 for eight in ten. About a quarter of those were measured as diffusivities, which we multiplied by our own heat capacities. For 19 oxide and nitride films the median was 0.8 too, but that range was 0.5 to 1.6, and it predicted the changes between one laboratory's films no better than assuming none. In–Zn and In–Ga–Zn oxides read 0.45 to 0.75, and no oxide of Hf or Zr could be checked. Other temperatures are nearly unchecked, and the cold values can be much lower still, as Si₃N₄'s was at 100 K.", "at_300_k_w_per_m_k": 0.875, "along_x_y_and_z_at_300_k_w_per_m_k": [0.996, 0.791, 0.838], "by_temperature_w_per_m_k": {"100 K": 0.46, "150 K": 0.623, "200 K": 0.733, "250 K": 0.814, "300 K": 0.875, "400 K": 0.961, "500 K": 1.02, "600 K": 1.05}}, "dielectric_response": {"method": "Perturbation theory in r²SCAN+rVV10 by our DFT code, on a shifted 2×2×2 mesh, with the ions' part from the harmonic modes at Γ. One soft mode can dominate that part in a cell.", "known_error": "These weren't themselves checked against measurements. In 356 oxide cells both constants were a median 2% above those of a method in VASP, whose static constant erred by about 25% against measured oxides. That one was 1.6 to 1.8 times too high for five of nine films with much La or Zr, and only 0.4 to 0.6 of the four highest measured constants, those of Nb₂O₅, SrTa₂O₆, LaLuO₃ and a bismuth borate.", "electronic_dielectric_constant": 2.41, "static_dielectric_constant": 4.62, "mean_born_charges_e": {"O": -1.7, "Si": 3.34, "Ti": 3.72}}, "run_times": ["r²SCAN+rVV10 relaxation, perturbation theory with a field and Allen–Feldman sums in our DFT code (99 atoms): 428 s on 16 vCPUs (AMD EPYC)."]}